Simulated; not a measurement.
{"formula": "Sc4SbN3", "space_group": "P6_3/mmc", "property": "band gap", "method": {"name": "HSE06, without phonons or spin–orbit coupling, but for the values that name the coupling", "program": "dft", "known_error": "In our tests HSE06 closed several narrow gaps, of up to 0.3 eV, and an optical one of 0.75 eV. A zero can also be false where the real crystal has a lower symmetry."}, "notes": ["The calculation keeps the crystal's symmetry, so it could miss a gap that needs orbitals or charges to order, or atoms to pair."], "structure": {"cell": {"a": 3.267, "c": 24.265}, "sites": [["Sc", "4e", 0, 0, 0.1533], ["Sc", "4f", "1/3", "2/3", 0.0511], ["Sb", "2c", "1/3", "2/3", 0.25], ["N", "2a", 0, 0, 0], ["N", "4f", "1/3", "2/3", 0.6085]], "relaxed_in": "r²SCAN", "starting_structure": "a calculated one from the Open Quantum Materials Database"}, "values": {"band_gap_eV": 0.0, "band_gap_with_spin_orbit_eV": 0.0}, "ground_state": {"method": "r²SCAN", "program": "dft", "energy_above_hull_meV_per_atom": 121, "band_gap_eV": 0.0, "band_gap_with_spin_orbit_eV": 0.0, "magnetic_order": "none"}, "notes_on_the_results": {"notes": ["When HSE06 is made self-consistent with spin–orbit coupling, there is still no gap."]}, "run_times": {"this_property": ["HSE06 single point with band energies (16 atoms, 128 k-points, bands at 5 k-points): 47 s on 16 vCPUs (AMD EPYC).", "r²SCAN+SOC single point with band energies (16 atoms, 200 k-points, with a search for the band edges over many further k-points): 28 s on 16 vCPUs (AMD EPYC).", "HSE06+SOC single point with band energies (16 atoms, 128 k-points, bands at 2 k-points): 4.3 min on 32 vCPUs (AMD EPYC).", "Together these used 2.6 vCPU-hours."]}}